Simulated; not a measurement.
{"formula": "La2Al3Ge4", "space_group": "Cmce", "property": "electric field gradients and quadrupole couplings", "method": {"name": "r²SCAN", "program": "dft", "known_error": "In our tests on 74 crystals, 83 quadrupole couplings of various elements lay typically 10% from the measured ones, and within 25% four times in five, though small ones can be far off."}, "notes": ["The gradients are for atoms at rest. Vzz is the tensor's principal value of largest size. A coupling is the size of eQVzz/h, for the isotope's tabulated quadrupole moment Q (Stone, IAEA, INDC(NDS)-0833, 2021). A site's number counts its element's sites in the structure's order."], "caution": "Some of these results are doubtful; see the notes after them.", "values": {"sites": {"La": {"Vzz_1e21_V_per_m2": -1.83, "asymmetry": 0.22, "isotope": "139La", "quadrupole_coupling_size_MHz": 9.1, "highest_NQR_line_MHz": 1.94}, "Al1": {"Vzz_1e21_V_per_m2": 1.99, "asymmetry": 0.3, "Vzz_axis": "at 90° to its shortest bond (to Ge)", "isotope": "27Al", "quadrupole_coupling_size_MHz": 7.05, "highest_NQR_line_MHz": 2.08}, "Al2": {"Vzz_1e21_V_per_m2": 2.54, "asymmetry": 0.92, "Vzz_axis": "at 90° to its shortest bond (to Ge)", "isotope": "27Al", "quadrupole_coupling_size_MHz": 9.0, "highest_NQR_line_MHz": 2.41}, "Ge1": {"Vzz_1e21_V_per_m2": 10.3, "asymmetry": 0.22, "isotope": "73Ge", "quadrupole_coupling_size_MHz": 48.9, "highest_NQR_line_MHz": 8.11}, "Ge2": {"Vzz_1e21_V_per_m2": 8.68, "asymmetry": 0.57, "isotope": "73Ge", "quadrupole_coupling_size_MHz": 41.1, "highest_NQR_line_MHz": 6.67}}}, "structure": {"cell": {"a": 6.177, "b": 15.17, "c": 8.002}, "sites": [["La", "8f", 0, 0.1136, 0.4169], ["Al", "4a", 0, 0, 0], ["Al", "8e", 0.25, 0.2843, 0.25], ["Ge", "8e", 0.25, 0.4505, 0.25], ["Ge", "8f", 0, 0.1878, 0.053]], "relaxed_in": "r²SCAN", "starting_structure": "a calculated one from the Materials Project"}, "ground_state": {"method": "r²SCAN", "program": "dft", "energy_above_hull_meV_per_atom": 41, "magnetic_order": "none"}, "notes_on_the_results": {"notes": ["By Löwdin's projections, Al1's p orbital along the axis of Vzz holds 0.59 electrons, and the two across it 0.66 each on average; Al2's p orbital along the axis of Vzz holds 0.58 electrons, and the two across it 0.68 each on average. These counts move charge from anions to cations, so they compare only between sites with like neighbours, and to about 0.03 electron. In our tests an imbalance of under 0.2 electron followed the gradient poorly.", "At La, Ge1 and Ge2, a coarser mesh of k-points may change the gradient by up to a quarter, or by 0.04 × 10²¹ V/m² where it is small.", "Where the asymmetry is near 1, Vzz's sign and axis say little."]}, "run_times": {"this_property": ["r²SCAN single point with electric field gradients, 2 runs (18 atoms): 14 s (240 k-points) and 26 s (600 k-points) on 16 vCPUs (AMD EPYC).", "r²SCAN single point (18 atoms, 240 k-points): 18 s on 16 vCPUs (AMD EPYC).", "Together these used 15 vCPU-minutes."]}}